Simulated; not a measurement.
{"film": "amorphous InGaZnO₄ of low density (5.24 g/cm³)", "defect": "a proton", "series": "Protons in whole cells of amorphous In–Ga–Zn oxides, from film to film", "method": "Plane-wave PAW DFT in our DFT code, at the one k-point (¼, ¼, ¼) and at the film's own fixed lattice. r²SCAN found the structures, with the middle of a smooth cutoff at 330 eV in the searches and then at 540 eV. HSE06, DD-PBE0 and HISS are single points at those structures, at 510 eV. DD-PBE0 has 1/ε∞ = 0.307 of exact exchange, by the film's calculated ε∞, and HISS is a double range-separated hybrid. An even number of electrons was relaxed without spin, and then tested for a lower magnetic state in r²SCAN, but not in the hybrids. \"HSE06, relaxed\" has each structure converged again in HSE06. The search alone was at the k-point (½, ½, ½). A site is named by the metals about its O in the perfect film. The proton was relaxed from three starts on every O, and from more on the lower ones, with no anneal of the film. The hydride was relaxed in holes throughout the cell, and again about the lowest. A minimum or a hop wasn't kept if its atoms that move over 0.5 Å are 20 or more, and form a chain across the cell, and so join their own images. A glass can relax for good when it's disturbed. So at low or limiting minima the defect was undone and the film relaxed, and any gain of over 0.05 eV was added back there, and at each minimum that is nearer to that film than to the first. That test can miss a gain, so a low site may still owe some of its depth to one. It can also find a gain that a form hadn't taken, which puts that form too high. At −1, H was also searched throughout the cell as a hydroxyl beside two electrons that metals trap, mostly by drawing two metals together as the O between them made way. That search was at (¼, ¼, ¼), and passed over any form whose undoing left the glass itself lower. Each such form has its own correction for images. It had no hops, so how fast it arises is unknown. Hops between those minima were then tried in rounds, the likeliest to carry the flow first, by nudged elastic bands or from guessed saddles, and each saddle was converged and relaxed down both sides. It gets the lesser of their gains, and lies no lower than either. A converged elastic band also joins its own ends, at its top, and a low one that failed to was run longer, with twice the images. A band can step over a narrow saddle or a gain, or pass through a minimum or a hop that spans the cell, and so may join its ends too low. The search paired only minima whose O lie within 3.5 Å in the perfect film, and tried at most two hops between two O. But the film can shift two O together, so a last stage also allowed pairs whose O lie further apart, and any hop that was guessed to be low. It tried those that were likely to lower the way across, in up to six rounds. The long-range barrier is the top of the lowest way that was found from a site to its own periodic image, over the cell's lowest site, without the zero-point energy. The diffusivity D is that of one defect in equilibrium on the whole periodic network, as the mean of three axes. The search aims at the lowest way in any direction, so D is often that of one channel, which repeats from cell to cell. Rates are from harmonic transition-state theory with quantum modes and no thermal expansion, times Skodje and Truhlar's tunnelling factor for a parabolic barrier. A prefactor is one saddle's rate divided by exp(−barrier/kT), so it includes the zero-point energy, which the barrier leaves out. Every method's rate has r²SCAN's prefactor, in which any other mode within 15 cm⁻¹ of zero counts as 15. The modes are the whole cell's, at the search's settings. A site's share of the time includes its vibrations' free energy, and a rate from the lowest site counts only for that site's share. Only the sites and saddles that matter most were converged at 540 eV, and have their own hybrids and modes. The rest keep the search's energies, moved as those moved on average, though a hybrid can reorder them by a few tenths of an eV. A linear fit of ours, of the hybrids' energies to interatomic distances, then picked any further minima of charge +1 that a hybrid might put under the lowest, and up to three of those were converged too. One was passed over if it lay in another relaxed film, or if its own or a neighbour's undoing showed a gain in r²SCAN, or by that fit one of over half its depth in a hybrid. No value is the fit's. It also picked saddles to converge, where their assumed heights made a hybrid's way across seem too low or too high. A step's free energy is never taken as lower than that of either end. Where unconverged minima more than halved D in that way, the weightiest were converged too. A missed hop would make D too low, and a missed deeper site too high. A real film also has rarer and deeper sites than one cell, and other defects that trap, so fewer defects should move more slowly there. A formation energy has the Fermi level at the same method's conduction edge, with the atoms at rest, counts O from ½O₂ and H from ½H₂, and has Kumagai and Oba's correction for a charge's images, as the mean over the cell's converged structures at that charge. The level is the Fermi level at which the lowest forms that were found at the two charges tie, wherever they lie in the cell. It's counted from that edge, so one in the gap is negative. D at the edge is for the Fermi level at the conduction edge, if the proton freely becomes the cell's lowest hydride or, where that was searched, its lowest hydroxyl beside two trapped electrons, which are assumed not to move. It counts H's own three modes in each. A hydride can in fact hop, which may raise it by several decades where the (+1/−1) level is in the gap, while a lower form at −1 would lower it. In, Ga and Zn count as bonded to O within 2.65, 2.35 and 2.5 Å, and to H within 2.45, 2.2 and 2.25. A bond to O is broken or made if it passes that by 0.15 Å on both sides.", "film's_making": "The film is modelled by 8 cubic, periodic and stoichiometric cells of 168 atoms, with no surface and no hydrogen of their own. A learned potential cooled each from a melt, at 10 K/ps from 1,900 to 700 K, in a swollen box that it then released, which left it less dense, with wider voids. r²SCAN relaxed the cells to zero pressure, though a cube keeps a shear stress of about 1 GPa, and aged them: it put a vacancy (neutral, and +2) or a proton at each O, or a hydride beside each metal atom, relaxed, undid that and relaxed again, and kept any form that was over 0.04 eV lower with no O–O or metal–metal bond. A wider search can still find lower ones. A sputtered or ALD film isn't made so, and its structure may differ.", "known_errors": "In six cells of different compositions, r²SCAN's search went on with more starts at every O and about 70% more hops, but within its limits on which minima it pairs. That moved the barrier by at most 0.04 eV (3%), and D at 300 °C by at most 0.4 of a decade. An anneal by a learned potential, of 32 ps at up to 900 K, then led to a deeper site in two, by 0.12 and 0.18 eV (9 and 15% of the barrier, and about a decade in D), or in all six, by up to 0.5, if changes that span the cell count. In 14 cells the lowest site and the two weightiest saddles were converged again in a cell eight times as large, in r²SCAN at the lower cutoff and with no new search. The heights of 27 saddles moved by 0.12 eV (root mean square; 9% of the mean barrier), and by up to 0.3, while 1 didn't converge. None of those cells was of lowered density. Some of a site's depth in a hybrid may be a gain of the film's that r²SCAN lacks. The remaining tests were of single hops in such films. At the full cutoff and with opposite finite differences, 12 hops' r²SCAN prefactors moved by 0.08 of a decade (root mean square; 20%), but the harmonic approximation itself wasn't tested. At the same structures, 31 r²SCAN barriers differed in VASP by 0.05 eV (root mean square; 6%). Against the RPA at the same structures, 36 barriers of defects with H were on average 12% lower in r²SCAN, and 7 to 8% in HSE06 and DD-PBE0, while HISS's scattered by 12%. For 24 of bare vacancies, the root mean square difference was 5% in HSE06 and DD-PBE0, 10% in r²SCAN and 14% in HISS.", "lab_check": "For H⁺ in crystalline In₂O₃, HSE06's diffusivity at 450 °C was 6 times the measured one, within our bar of 30 times, but its activation energy was 44% (0.21 eV) too high, which misses our bar of 25%. In amorphous InGaZnO₄, HSE06's diffusivity (a geometric mean of eight cells) was off from four measured ones by a factor of 12 (from the logarithms' root mean square), within the bar of 30, being about 12 times too low at 100 °C and 19 times too high at 400. Its activation energy was 54% (0.44 eV) over the slope through those four, which misses the bar of 25%, and the other methods' were 46 to 68% over. The search was widened after the first comparison, in which HSE06 had a factor of 14 and 61%. The four are from one study, by way of a later paper's figure, of films rich in H whose ratio we took to be 1:1:1, and don't lie on one line: deuterium's slope up to 200 °C is 0.89 eV, and H's from 300 °C is 1.29. In crystalline ZnO, where we set no bar as measured slopes disagree, HSE06's diffusivity at 300 °C was about 85 times two measured ones, which traps may lower. Models of films' anneals and transistors' drift that were built on like calculations have missed their tests against measurements.", "cell": {"name": "cell 5", "atoms": "In24 Ga24 Zn24 O96", "side_Å": 13.19, "film's_density_g/cm³": 5.24, "defects_per_cm³": "4e+20"}, "search": "432 relaxations and 376 tried hops (16 of them in the last stage) gave 310 minima and 302 saddles that were kept. Of those, 9 sites and 19 tops were converged at 540 eV and kept, which in r²SCAN at 300 °C have 74% of the defect's time and 88% of the resistance. The main ones are given.", "lowest_sites": [{"site": "O 147 (In2Zn)", "hydrogen": [{"nearest_O_Å": 0.972, "next_O_Å": 2.27, "between_those_O_Å": 3.16, "nearest_O's_metals": "Zn at 2.05 Å (4 O), In at 2.23 Å (5 O), In at 2.23 Å (5 O)", "Bader_charge_e": 0.59}], "film's_change": {"furthest_move": "In by 0.18 Å"}, "over_the_lowest_eV": {"r²SCAN": 0.0, "HSE06": 0.0, "DD-PBE0": 0.0, "HISS": 0.0, "HSE06, relaxed": 0.0}, "share_of_the_defect's_time_in_r²SCAN": {"100 °C": "67%", "400 °C": "18%"}}, {"site": "O 159 (InGaZn)", "hydrogen": [{"nearest_O_Å": 0.969, "next_O_Å": 2.25, "between_those_O_Å": 2.87, "nearest_O's_metals": "Ga at 1.88 Å (4 O), In at 2.18 Å (6 O)", "Bader_charge_e": 0.6}], "film's_change": {"furthest_move": "O by 0.47 Å", "bonds_broken": "1 Zn–O"}, "over_the_lowest_eV": {"r²SCAN": 0.13, "HSE06": 0.11, "DD-PBE0": 0.13, "HISS": 0.12, "HSE06, relaxed": 0.12}, "share_of_the_defect's_time_in_r²SCAN": {"100 °C": "5%", "400 °C": "8%"}}], "lowest_way_across_in_r²SCAN": {"steps": 14, "sites": "O 119 (InZn3), O 147 (In2Zn), O 141 (Ga2Zn), O 125 (InGaZn), O 135 (Zn3), O 98 (InGaZn), O 142 (Ga2), O 73 (In3), O 119 (InZn3)"}, "limiting_steps": [{"step": "the proton moves to another O", "top": "a saddle", "sites": ["In2Zn2", "In3Zn"], "H_moves_Å": 2.29, "film's_change": {"furthest_move": "O by 0.35 Å"}, "hydrogen": [{"nearest_O_Å": 1.139, "next_O_Å": 1.36, "between_those_O_Å": 2.43, "nearest_O's_metals": "Zn at 2.00 Å (4 O), In at 2.17 Å (5 O), In at 2.21 Å (6 O)", "Bader_charge_e": 0.61}], "atoms_within_3.5_Å_of_the_moving_H_xyz": "H 0.00 0.00 0.00; O -0.63 0.44 0.84; O 0.18 -0.74 -1.13; In -2.00 -0.28 -0.69; Zn 0.74 -0.03 2.22; O 0.76 2.16 -1.25; Zn 0.67 0.51 -2.52; O 2.12 1.11 1.59; Ga 2.00 2.21 0.10; O -1.80 0.94 -2.33; In 1.08 -2.62 -1.55; In -2.06 1.95 1.60; O 0.02 -3.28 0.18", "imaginary_wavenumber_cm⁻¹": 760, "over_the_lowest_site_eV": {"r²SCAN": 1.21, "HSE06": 1.26, "DD-PBE0": 1.33, "HISS": 1.43, "HSE06, relaxed": 1.25}, "prefactor_from_r²SCAN's_lowest_site_THz": {"100 °C": 5600.0, "200 °C": 2100.0, "300 °C": 1200.0, "400 °C": 780.0}, "share_of_the_network's_resistance_in_r²SCAN": {"100 °C": "37%", "400 °C": "26%"}}, {"step": "the proton moves to another O", "top": "a saddle", "sites": ["Ga2Zn", "InGaZn"], "H_moves_Å": 2.05, "film's_change": {"furthest_move": "Zn by 1.12 Å", "move_over_0.5_Å": "2 Zn and 1 O", "bonds_broken": "2 Zn–O", "bonds_made": "3 Zn–O"}, "hydrogen": [{"nearest_O_Å": 1.116, "next_O_Å": 1.32, "between_those_O_Å": 2.41, "nearest_O's_metals": "Ga at 1.85 Å (4 O), In at 2.16 Å (5 O), Zn at 2.17 Å (6 O)", "Bader_charge_e": 0.61}], "atoms_within_3.5_Å_of_the_moving_H_xyz": "H 0.00 0.00 0.00; O 1.02 0.34 0.30; O -0.99 -0.73 -0.48; Zn 0.52 -1.61 1.10; Ga -1.09 0.53 -1.87; Ga 2.01 0.47 -1.26; O -1.60 2.01 -0.85; O 0.23 -0.38 2.68; O 0.69 0.86 -2.50; In 1.11 1.47 2.14; Ga -2.02 1.93 0.99; O -2.55 0.38 1.78; In -2.87 -1.19 0.45; O -0.44 -3.34 0.23; O -0.75 2.60 2.22; O 2.17 -2.64 0.75", "imaginary_wavenumber_cm⁻¹": 264, "over_the_lowest_site_eV": {"r²SCAN": 1.14, "HSE06": 1.17, "DD-PBE0": 1.22, "HISS": 1.35, "HSE06, relaxed": 1.17}, "prefactor_from_r²SCAN's_lowest_site_THz": {"100 °C": 350.0, "200 °C": 170.0, "300 °C": 110.0, "400 °C": 78.0}, "share_of_the_network's_resistance_in_r²SCAN": {"100 °C": "25%", "400 °C": "15%"}}, {"step": "the proton moves to another O, with its O–H bond whole at the top", "top": "a saddle", "sites": ["InGaZn", "Ga2Zn"], "H_moves_Å": 2.26, "film's_change": {"furthest_move": "Ga by 0.98 Å", "move_over_0.5_Å": "1 Ga", "bonds_broken": "1 Ga–O", "bonds_made": "1 Ga–O"}, "hydrogen": [{"nearest_O_Å": 1.0, "next_O_Å": 1.66, "between_those_O_Å": 2.54, "nearest_O's_metals": "Ga at 1.85 Å (4 O), In at 2.19 Å (5 O)", "Bader_charge_e": 0.64}], "atoms_within_3.5_Å_of_the_moving_H_xyz": "H 0.00 0.00 0.00; O 0.34 0.15 0.93; O 0.04 0.54 -1.56; Ga 1.30 1.68 0.53; O -1.27 -1.99 -0.41; Zn -1.19 -0.82 -2.01; In -1.29 -0.25 2.34; O -2.53 0.89 1.13; Zn -0.13 -3.11 0.67; Ga -0.21 1.86 -2.75; O 2.72 1.83 -0.63; O 1.33 -2.33 2.06; O -3.06 0.16 -1.68", "imaginary_wavenumber_cm⁻¹": 81, "over_the_lowest_site_eV": {"r²SCAN": 1.08, "HSE06": 1.09, "DD-PBE0": 1.14, "HISS": 1.27, "HSE06, relaxed": 1.1}, "prefactor_from_r²SCAN's_lowest_site_THz": {"100 °C": 35.0, "200 °C": 27.0, "300 °C": 23.0, "400 °C": 21.0}, "share_of_the_network's_resistance_in_r²SCAN": {"100 °C": "15%", "400 °C": "10%"}}, {"step": "the proton moves to another O", "top": "a saddle", "sites": ["In3", "InZn3"], "H_moves_Å": 1.99, "film's_change": {"furthest_move": "O by 0.75 Å", "move_over_0.5_Å": "1 O and 1 Zn", "bonds_broken": "1 Zn–O"}, "hydrogen": [{"nearest_O_Å": 1.237, "next_O_Å": 1.32, "between_those_O_Å": 2.54, "nearest_O's_metals": "In at 2.22 Å (6 O), In at 2.24 Å (4 O), In at 2.24 Å (5 O)", "Bader_charge_e": 0.61}], "atoms_within_3.5_Å_of_the_moving_H_xyz": "H 0.00 0.00 0.00; O -0.22 0.44 -1.14; O -0.04 -0.67 1.14; In -0.43 -1.62 -1.98; O -2.15 -1.38 -0.66; In -2.37 0.89 -0.81; Zn -1.32 0.33 2.32; Zn 1.68 -0.58 2.15; O 1.65 2.32 0.24; O -2.32 1.56 1.17; In -1.47 -2.46 1.22; O 2.96 -0.84 0.75; O 1.37 -2.47 -1.53; In 0.22 2.39 -2.15; O -1.28 3.13 -0.88; O 1.56 1.22 2.88", "imaginary_wavenumber_cm⁻¹": 1317, "over_the_lowest_site_eV": {"r²SCAN": 1.18, "HSE06": 1.26, "DD-PBE0": 1.37, "HISS": 1.48, "HSE06, relaxed": 1.26}, "prefactor_from_r²SCAN's_lowest_site_THz": {"100 °C": 120000.0, "200 °C": 24000.0, "300 °C": 10000.0, "400 °C": 5900.0}, "share_of_the_network's_resistance_in_r²SCAN": {"100 °C": "4%", "400 °C": "10%"}, "sets_the_barrier_in": ["r²SCAN", "HSE06", "HSE06, relaxed"]}, {"step": "the proton turns on its O", "top": "a saddle", "sites": ["InGaZn"], "H_moves_Å": 2.8, "film's_change": {"furthest_move": "O by 0.85 Å", "move_over_0.5_Å": "1 O"}, "hydrogen": [{"nearest_O_Å": 0.99, "next_O_Å": 1.81, "between_those_O_Å": 2.73, "nearest_O's_metals": "Ga at 1.89 Å (4 O), In at 2.25 Å (6 O), Zn at 2.40 Å (4 O)", "Bader_charge_e": 0.58}], "atoms_within_3.5_Å_of_the_moving_H_xyz": "H 0.00 0.00 0.00; O 0.89 0.28 -0.32; O -1.10 -0.73 1.24; Ga 0.34 -0.22 -2.06; In 0.91 0.20 1.92; O -1.44 0.10 -1.81; Zn -2.43 -0.20 -0.09; O 1.40 -1.80 1.98; Zn -0.35 -2.53 1.67; O 0.66 -2.03 -2.24; O 1.97 2.05 1.58; Zn 2.99 1.34 0.11; O -2.86 1.52 0.92; O -0.38 1.26 3.17", "imaginary_wavenumber_cm⁻¹": 198, "over_the_lowest_site_eV": {"r²SCAN": 1.27, "HSE06": 1.29, "DD-PBE0": 1.32, "HISS": 1.37, "HSE06, relaxed": 1.29}, "prefactor_from_r²SCAN's_lowest_site_THz": {"100 °C": 40.0, "200 °C": 36.0, "300 °C": 34.0, "400 °C": 33.0}, "share_of_the_network's_resistance_in_r²SCAN": {"100 °C": "0%", "400 °C": "0%"}, "sets_the_barrier_in": ["DD-PBE0", "HISS"]}], "long-range_barrier_eV": {"r²SCAN": 1.18, "HSE06": 1.26, "DD-PBE0": 1.32, "HISS": 1.37, "HSE06, relaxed": 1.26}, "its_range_across_methods": {"eV": 0.19, "percent_of_their_mean": 15}, "that_barrier_plus_the_lowest_site's_formation_energy_eV": {"r²SCAN": 0.11, "HSE06": 0.38, "DD-PBE0": 0.91, "HISS": 0.77, "HSE06, relaxed": 0.41}, "level_(+1/−1)_between_the_lowest_forms,_with_H⁻_alone_at_−1,_from_the_conduction_edge_eV": {"r²SCAN": 0.87, "HSE06": 0.68, "DD-PBE0": 0.2, "HISS": 0.39, "HSE06, relaxed": 0.65}, "that_level_with_the_lower_of_H⁻_and_a_hydroxyl_beside_two_trapped_electrons_eV": {"r²SCAN": 0.63, "HSE06": 0.4, "DD-PBE0": -0.11, "HISS": 0.06, "HSE06, relaxed": 0.37}, "methods_agree_on_that_one's_sign": false, "diffusivity": {"100 °C": {"log10_of_D_in_cm²/s": {"r²SCAN": -14.7, "HSE06": -14.8, "DD-PBE0": -15.8, "HISS": -17.3, "HSE06, relaxed": -14.7}, "range_in_decades": 2.6, "log10_of_D_at_the_edge": {"r²SCAN": -14.7, "HSE06": -14.8, "DD-PBE0": -18.9, "HISS": -17.3, "HSE06, relaxed": -14.7}, "proton's_over_deuteron's_in_r²SCAN": 2.8}, "200 °C": {"log10_of_D_in_cm²/s": {"r²SCAN": -11.9, "HSE06": -12.0, "DD-PBE0": -12.8, "HISS": -13.8, "HSE06, relaxed": -12.0}, "range_in_decades": 1.9, "log10_of_D_at_the_edge": {"r²SCAN": -11.9, "HSE06": -12.0, "DD-PBE0": -15.0, "HISS": -13.9, "HSE06, relaxed": -12.0}, "proton's_over_deuteron's_in_r²SCAN": 2.3}, "300 °C": {"log10_of_D_in_cm²/s": {"r²SCAN": -10.2, "HSE06": -10.3, "DD-PBE0": -10.9, "HISS": -11.6, "HSE06, relaxed": -10.3}, "range_in_decades": 1.4, "log10_of_D_at_the_edge": {"r²SCAN": -10.2, "HSE06": -10.3, "HSE06, relaxed": -10.3}, "proton's_over_deuteron's_in_r²SCAN": 2.0}, "400 °C": {"log10_of_D_in_cm²/s": {"r²SCAN": -9.0, "HSE06": -9.1, "DD-PBE0": -9.5, "HISS": -10.1, "HSE06, relaxed": -9.1}, "range_in_decades": 1.1, "log10_of_D_at_the_edge": {"r²SCAN": -9.0, "HSE06": -9.1, "DD-PBE0": -10.7, "HISS": -10.1, "HSE06, relaxed": -9.1}, "proton's_over_deuteron's_in_r²SCAN": 1.8}}, "Arrhenius_fit_of_D": {"activation_energy_eV": {"r²SCAN": 0.95, "HSE06": 0.94, "DD-PBE0": 1.05, "HISS": 1.19, "HSE06, relaxed": 0.94}, "log10_of_D0_in_cm²/s": {"r²SCAN": -1.8, "HSE06": -2.0, "DD-PBE0": -1.6, "HISS": -1.2, "HSE06, relaxed": -2.0}}, "notes": ["The defect was undone at 56 minima of charge +1, and the film gained under 0.05 eV at each."], "run_times": ["rough r²SCAN relaxations of a search, in our DFT code, 57 runs (168 atoms): 42 to 253 s each on 4 vCPUs (AMD EPYC, Intel Xeon).", "rough r²SCAN searches for saddles, from guesses or nudged elastic bands, with their descents, in our DFT code, 120 runs (169 atoms): 816 to 5,944 s each on 4 vCPUs (AMD EPYC, Intel Xeon).", "rough r²SCAN searches for saddles, from guesses or nudged elastic bands, with their descents, in our DFT code, 16 runs (169 atoms): 121 to 668 s each on 8 vCPUs (AMD EPYC).", "rough r²SCAN relaxations of a search, in our DFT code, 5 runs (168 atoms): 31 to 80 s each on 8 vCPUs (AMD EPYC, Intel Xeon).", "r²SCAN relaxation and single point, in our DFT code, 9 runs (169 atoms): 12 to 19 s each on one H200.", "single points in HSE06, DD-PBE0, HISS, with the search for lower states, in our DFT code, 16 runs (169 atoms): 39 to 55 s each on one H200.", "HSE06 relaxation and single point, in our DFT code, 9 runs (169 atoms): 21 to 28 s each on one H200.", "the whole cell's rough r²SCAN force constants, by finite differences, in our DFT code, 16 runs (169 atoms): 119 to 241 s each on one H200.", "r²SCAN saddle search and single point, in our DFT code, 7 runs (169 atoms): 14 to 19 s each on one H200.", "HSE06 saddle search and single point, in our DFT code, 7 runs (169 atoms): 28 to 33 s each on one H200.", "the molecule H₂ in each method, in our DFT code (2 atoms): 47 s on one H200.", "r²SCAN saddle search and single point, in our DFT code, 12 runs (169 atoms): 224 to 477 s each on 8 vCPUs (AMD EPYC, Intel Xeon).", "single points in HSE06, DD-PBE0, HISS, with the search for lower states, in our DFT code, 12 runs (169 atoms): 40 to 74 s each on one H100.", "HSE06 saddle search and single point, in our DFT code, 12 runs (169 atoms): 29 to 45 s each on one H100.", "the whole cell's rough r²SCAN force constants, by finite differences, in our DFT code, 12 runs (169 atoms): 136 to 198 s each on one H100."]}